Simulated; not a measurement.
{"formula": "Y3GaO6", "space_group": "Cmc2_1", "property": "surface energy and band edges", "of": {"face": "(2 2 1)", "terminations": ["2 O, with O at 0.27 Å beneath it as cut", "O, with O at 0.30 Å and O at 0.51 Å beneath it as cut"]}, "method": {"name": "r²SCAN on a slab", "program": "dft"}, "notes": ["The cut breaks 15.4 Y–O (2.19 to 2.56 Å) and 1.1 Ga–O (1.87 Å) bonds per nm², for the two new faces together.", "The slab's two sides differ, so its energy and stress are their means, and any pair of numbers is in the order of the terminations.", "The slab is bare and stoichiometric. A learned potential (PET-OMat) chose its cut.", "The remaining notes are on the crystal's structure and ground state.", "The gap in r²SCAN is typically 20 to 30% too narrow, by our tests."], "caution": "Some of these results are doubtful; see the notes after them.", "values": {"mean_surface_energy_J_per_m2": null, "ionisation_energy_eV": null, "electron_affinity_eV": null}, "structure": {"cell": {"a": 8.845, "b": 11.095, "c": 5.403}, "sites": [["Y", "4a", 0, 0.1023, 0], ["Y", "8b", 0.1933, 0.3946, 0.0467], ["Ga", "4a", 0, 0.3068, 0.5786], ["O", "4a", 0, 0.2849, 0.2421], ["O", "4a", 0, 0.4601, 0.7219], ["O", "8b", 0.1575, 0.2361, 0.7565], ["O", "8b", 0.1604, 0.0167, 0.2742]], "relaxed_in": "r²SCAN", "starting_structure": "a calculated one from the Materials Project", "slab": {"atoms": 120, "thickness_A": 17.5, "surface_cell": {"a": 7.09, "b": 12.93, "gamma": 83.0}}}, "ground_state": {"method": "r²SCAN", "program": "dft", "energy_above_hull_meV_per_atom": 1, "magnetic_order": "none"}, "notes_on_the_results": {"notes": ["As cut, the slab has an electric field inside, from a polar cut or from charge that passes between its sides, and it wasn't relaxed. Another termination of this face needn't have one. Such a field tilts a slab's levels, and makes its energy depend on its thickness. So its figures are unreliable, and none is given as a value."], "on_the_method": {"known_error": "None applies, since it gives no value."}}, "run_times": {"this_property": ["The learned potential PET-OMat, first guess at the structure, which DFT may not use (20 atoms): 11 s on 4 vCPUs (Intel Xeon).", "The learned potential PET-OMat, screening and relaxations of candidate slabs, 4 runs (at most 128 atoms): from 82 s (1 face) to 7.1 min (13 faces) on 16 vCPUs, summing to 12 min.", "r²SCAN relaxation in a fixed cell, 4 runs (cell with vacuum): from 64 s (40 atoms, 9 k-points, 5 steps) to 3.5 min (60 atoms, 9 k-points, 7 steps) on 16 vCPUs (AMD EPYC), summing to 8.8 min.", "r²SCAN single point, 7 runs: from 20 s (40 atoms, 12 k-points, cell with vacuum) to 10 min (120 atoms, 6 k-points, cell with vacuum) on 16 vCPUs (AMD EPYC), summing to 22 min.", "r²SCAN single point, 7 runs: from 12 s (20 atoms, 48 k-points) to 88 s (40 atoms, 12 k-points, cell with vacuum) on 4 vCPUs, summing to 4.0 min.", "r²SCAN single point, 2 runs (120 atoms, cell with vacuum): 9.6 min (40 k-points) and 9.9 min (42 k-points) on 32 vCPUs (AMD EPYC).", "r²SCAN single point with band energies, 2 runs (60 atoms, 12 k-points, bands at 22 k-points, cell with vacuum): 91 s to 3.7 min each on 16 vCPUs (AMD EPYC).", "r²SCAN single point with band energies (20 atoms, 36 k-points, bands at 1 k-point): 11 s on 4 vCPUs (AMD EPYC).", "HSE06 single point with band energies (20 atoms, 36 k-points, bands at 1 k-point): 66 s on 16 vCPUs (Intel Xeon).", "HSE06 single point, 2 runs (40 atoms, 6 k-points, cell with vacuum): 6.1 to 6.5 min each on 16 vCPUs (AMD EPYC).", "Together these used 27 vCPU-hours.", "These runs were for 4 cuts of its faces together."]}}